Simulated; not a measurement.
{"formula": "Ti2NiB2", "space_group": "Cmmm", "property": "relaxed structure and formation energy", "method": {"name": "r²SCAN", "program": "dft", "known_error": "On magnetic metals in our tests, it missed measured formation enthalpies by 0.08 eV per atom and volumes by 2% on average. Its competing phases and elements may have used any of our builds. Put on one zero, their energies agreed within 0.13 meV per atom in nine of ten, but about one magnetic run in fifty ended in another state."}, "notes": ["A learned potential took the relaxation's first steps, and DFT finished it. No distortion of lower symmetry was looked for, except any that an order of spins or orbitals brings, so the crystal may be unstable against one.", "The hull is built from a list of measured and predicted phases of these elements, in the same method. Most of those were relaxed by a learned potential and then loosely by DFT, which in a few left the potential's cell as it was.", "In our tests the cohesive energies of 22 transition metals missed by 0.4 eV per atom on average, and a compound carries its elements' errors in proportion.", "The states at the Fermi level are averaged over about 0.1 eV.", "Our list of phases has no other structure of this formula, so none was compared."], "caution": "Some of these results are doubtful; see the notes after them.", "structure": {"cell": {"a": 2.998, "b": 10.703, "c": 3.261}, "sites": [["Ti", "4i", 0, 0.1368, 0], ["Ni", "2c", 0.5, 0, 0.5], ["B", "4j", 0, 0.2941, 0.5]], "relaxed_in": "r²SCAN", "before_relaxation": {"source": "a calculated one, made by putting other elements into a structure from the Materials Project or the Crystallography Open Database and relaxing it with the learned potential PET-OMat", "space_group": "Cmmm", "cell": {"a": 2.994, "b": 10.761, "c": 3.28}, "sites": [["Ti", "4i", 0, 0.1373, 0], ["Ni", "2c", 0.5, 0, 0.5], ["B", "4j", 0, 0.2932, 0.5]]}}, "values": {"formation_energy_eV_per_atom": -0.805, "energy_above_hull_meV_per_atom": 24, "cohesive_energy_eV_per_atom": 6.09, "band_gap_eV": 0.0, "states_at_fermi_level_per_eV_per_atom": 0.55, "unenhanced_sommerfeld_coefficient_mJ_per_K2_per_mol_of_atoms": 1.29, "density_g_per_cm3": 5.59, "volume_Å3_per_atom": 10.46, "magnetic_order": "antiferromagnetic", "kind_of_order_is_decided_in_this_method": false, "net_moment_μB_per_formula_unit": 0.0, "dimensions_of_bonding": 3, "is_polar": false, "nearest_neighbours_Å": {"B–B": 1.77, "Ni–B": 2.2, "Ti–B": 2.33}, "neighbours": {"Ti": "6 B (4 at 2.33 and 2 at 2.34 Å), 4 Ni at 2.65 Å and 7 Ti at 2.85 to 3.26 Å", "Ni": "2 B at 2.20 Å (180° apart) and 8 Ti at 2.65 Å", "B": "2 B at 1.77 Å (116° apart), 1 Ni at 2.20 Å and 6 Ti (4 at 2.33 and 2 at 2.34 Å)"}, "shortest_distances_of_other_pairs_Å": {"Ni–Ni": 3.0}, "lowest_mixture_of_other_formulas": [{"formula": "TiB2", "space_group": "P6/mmm", "share_of_atoms": 0.6, "formation_energy_eV_per_atom": -1.115, "structure_is_from": "the Materials Project"}, {"formula": "TiNi", "space_group": "Cmcm", "share_of_atoms": 0.4, "formation_energy_eV_per_atom": -0.4, "structure_is_from": "the Materials Project"}], "energy_above_that_mixture_meV_per_atom": 24}, "notes_on_the_results": {"notes": ["The formation energy is relative to ω-Ti (lower in r²SCAN than its usual form), ferromagnetic fcc Ni and α-rhombohedral B.", "The relaxed crystal is itself among the listed phases, one from Alexandria.", "The magnetic order is undecided, since the lowest states are too close to rank with confidence. Only some starts reach its moments, and DFT often gives such a metal moments that the real one lacks, so this one's may not be real."]}, "run_times": {"relaxation_and_ground_state": ["The learned potential PET-OMat, first guess at the structure, which DFT may not use (5 atoms): 7 s on 4 vCPUs (AMD EPYC).", "r²SCAN single point, 11 runs: from 8 s (5 atoms, 200 k-points, spin-polarised) to 39 s (10 atoms, 450 k-points, spin-polarised, light settings) on 4 vCPUs (AMD EPYC), summing to 2.6 min.", "r²SCAN single point, 4 runs (10 atoms, spin-polarised): from 11 s (540 k-points, light settings) to 22 s (864 k-points) on 16 vCPUs (AMD EPYC), summing to 59 s.", "r²SCAN relaxation (5 atoms, 720 k-points, 6 steps): 12 s on 4 vCPUs (AMD EPYC).", "r²SCAN relaxation, 2 runs: 9 s (5 atoms, 1,728 k-points, 4 steps) and 39 s (10 atoms, 864 k-points, spin-polarised, 5 steps) on 16 vCPUs (AMD EPYC).", "r²SCAN single point with band energies (10 atoms, 864 k-points, bands at 517 k-points, spin-polarised): 34 s on 16 vCPUs (AMD EPYC).", "Together these used 49 vCPU-minutes."]}}